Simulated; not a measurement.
{"property": "capture of carriers at a defect's level", "host": "monoclinic HfO₂", "formula": "HfO2", "space_group": "P2_1/c", "defect": "N on a site of O next to a vacancy of O", "symbol": "N_O–v_O", "level": "(+1/0)", "lies_on": "site 1 of O's 2 kinds (4 Hf at a mean 2.20 Å in the crystal) and site 2 of O's 2 kinds (3 Hf at a mean 2.08 Å in the crystal)", "series": ["Capture at the levels of N_O–v_O in monoclinic HfO₂", "Capture at the (+1/0) level of N_O in monoclinic HfO₂, alone and with a neighbouring defect", "Capture at the (+1/0) level of v_O in monoclinic HfO₂, alone and with a neighbouring defect"], "method": "Every value is calculated by DFT, and not measured, in our plane-wave PAW DFT code. Each is under its method's name: the screened hybrid HSE06; DD-r²SCAN, which is r²SCAN with a share of 1/ε∞ = 0.22 of unscreened exact exchange; the middle-range hybrid HISS; or plain r²SCAN, whose gap is too narrow. The cell has 144 sites, on r²SCAN's lattice, with one mean-value k-point and smooth cutoffs centred on 510 eV (HSE06 and HISS) and 540 eV (DD-r²SCAN and r²SCAN). Each charge's start came from a search of many sites, shapes and spins in r²SCAN and HSE06, on an earlier build. HSE06 relaxed those starts. To find two states that a downhill path joins, one charge's structure is then given the other charge and relaxed. Each method relaxed both states at those spins, and followed each along the line through the minima, with closed shells kept unpolarised. Lower electronic states were searched for at both minima's structures, and not at the other points. The points take a looser SCF tolerance than the default, which moved a test's energy by under 0.2 meV. Where the carrier leaves its orbital on the defect, the difference of the two curves is extended as a straight line. Levels have Kumagai and Oba's correction (Phys. Rev. B 89, 195205), and count from that method's own band edges. The ions beyond the cell are added, as a second vibration that a point charge displaces, to the relaxation energies, Huang–Rhys factors, light, barriers and cross-sections. Cross-sections follow Alkauskas, Yan and Van de Walle (Phys. Rev. B 90, 075202), on each method's anharmonic curves. All take HSE06's electron–phonon coupling with the bands within 26 meV of the edge, uncorrected for the cell's charge, and a point charge's Sommerfeld factor at HSE06's harmonic mean mass. That analysis is by our own code. There is no spin–orbit coupling, dispersion term, vibrational entropy or narrowing of the gap by vibrations.", "lab_check": {"result": "This kind missed most of the marks that were set before it was compared with measurements. Only its levels passed. The figures are HSE06's, mostly for Si, Ge and GaN, and no gate oxide or silicon nitride was checked.", "levels": "Passed in HSE06 and DD-r²SCAN, and missed in the other two. 55 of 57 were found, and missed by 0.13 eV on average (10% of the gap), and by up to 0.67. DD-r²SCAN's missed by 0.13, HISS's by 0.18 and r²SCAN's by 0.28. Differences within a host missed by 0.14 eV, which is 90% of their mean size, though those over 0.2 eV had the right sign in 93% of pairs. The only three in oxides (Ga₂O₃ and ZnO) were all about 0.4 eV too shallow (34 to 71% of their depth). HSE06's gaps of GaN and AlN are 8% too narrow, and the other hybrids' 5 to 16% too wide. Oxides' gaps may be further off.", "relaxation_energies": "Missed. 20 were too large by 0.17 eV on average (53% of the measured mean), as an offset and not a factor, and the other hybrids' were larger still. In GaN about 0.07 eV of that comes from how the measured ones are defined. Changes within a host were good to 28%, and those over 0.1 eV had the right sign in 96% of pairs. Ten phonon energies were 37% too low, largely as they leave out the ions beyond the cell.", "light": "Missed. All 16 energies were too low, by 0.45 eV on average (17%; DD-r²SCAN's missed by 12% and HISS's by 11%) and by up to 1.3 in ZnO, though changes over 0.2 eV within a host all had the right sign. Ten widths in GaN were within 11% on average, but their order was unreliable.", "cross_sections": "Missed badly. 30 of 44 got a value. The 16 that release under three times their relaxation energy were off by a median factor of 10, and by up to 10⁵. The other 14 were off by a median factor of about 6,000, and by up to 10¹⁰ or more, nearly all too low, as were all 7 at attractive centres.", "barriers": "Missed. The cross-sections' own had a value for only 11, which missed by 0.02 eV on average, or as much as their size. Of the 16 classical barriers on the curves, 8 were under 0.1 eV, and the rest were 0.12 to 2.3 eV. So a high barrier or a small cross-section here doesn't show that the real capture is slow."}, "known_error": "A random sample, of 69 levels of 25 defects, was repeated in HSE06 in a cell about twice as large, at one k-point. In gaps over 2 eV the levels moved by 0.3% of the gap on average, the relaxation energies by 1.5% of their mean and the barriers by 5% of theirs. In narrower gaps those were 1.3%, 7% and 27%, the last mostly in a few cases. Cross-sections typically moved under twofold, but at worst by over 10⁵ (in Ge). By the later, fuller set of those repeats, about one in nine distances between the minima, and one in seven Huang–Rhys factors, moved by 10% or more. Searching 26 crossings in all coordinates changed their barriers by about 20% of their mean, and lowered 5 by over 0.1 eV. In a small cell, VASP's HSE06 repeated 172 sums of the two relaxation energies to 0.3% of their mean in the wider gaps, and to 0.5% in the narrower. In one more it ended in another electronic state, and was 55% higher. A barrier that rests on an extended curve is rough. Searching 61 defects again, with three times the random moves, found a lower state at 7 of their 183 stable charges (4%).", "definitions": "Q is the mass-weighted distance along the straight line from the higher charge's minimum (x = 0) to the lower's (x = 1). A charge's relaxation energy is its energy at the other's structure above its own minimum. Its phonon energy is from the cell's curvature along Q about that minimum, and its Huang–Rhys factor counts the phonons in its relaxation. A barrier on the curves is the least classical energy at which the two states meet, with the carrier at its band's edge. Tunnelling or a crossing off the line can make a real activation energy far lower, and a repulsive centre's field adds to it. Marcus's is (released − λ)²/4λ, for the mean relaxation energy λ, where the two are within twofold. A capture is inverted if it releases more than the final charge's relaxation energy. Light's energies are vertical ones, between the level and that band's edge. They're given where they lie in the gap and both charges keep the carrier on the defect, and don't show that it glows. A width is at half height, for a Gaussian. It takes one vibration along the line for all those in the cell, and so is narrower than they would give wherever soft and stiff ones both take part. A cross-section is for direct capture by many phonons alone, into one final structure, and is the coefficient over √(3kT/m), with the density-of-states mass. It leaves out capture through excited or hydrogen-like states, other vibrations, Auger capture and light, so a real one can be far larger. The carrier is taken to be in its band, though many oxides trap holes by themselves. A host's atom between the sites, with an empty site beside it, has sometimes just swung aside by about 1 Å, with its bonds whole. A small v is a vacancy.", "notes_with_values_in_HSE06_unless_they_name_another_method": ["In this host HSE06 traps a hole with no defect, about 0.11 eV from its band's edge. So a defect binds one only by as much as its level is deeper than that."], "band_gap_eV": {"HSE06": 5.72, "DD-r²SCAN": 6.58, "HISS": 6.58, "r²SCAN": 4.59}, "level_above_valence_band_eV": {"HSE06": 4.06, "DD-r²SCAN": 4.48, "HISS": 4.68, "r²SCAN": 3.25}, "distance_between_the_minima_u½Å": {"HSE06": 3.46, "DD-r²SCAN": 3.45, "HISS": 3.47, "r²SCAN": 3.42}, "longest_move_of_an_atom_Å": {"HSE06": 0.17, "DD-r²SCAN": 0.17, "HISS": 0.17, "r²SCAN": 0.16}, "part_of_each_relaxation_energy_from_ions_beyond_the_cell_eV": 0.28, "states": [{"charge": 1, "net_spin_μB": 0, "structure_in_HSE06": "One N lies 0.37 Å from a 4-fold site of O, with 4 Hf at 2.06 to 2.29 Å and 1 O at 2.64 Å. A 3-fold site of O is empty, 2.17 Å from the N.", "relaxation_energy_eV": {"HSE06": 1.2, "DD-r²SCAN": 1.23, "HISS": 1.28, "r²SCAN": 1.13}, "phonon_energy_meV": {"HSE06": 25, "DD-r²SCAN": 26, "HISS": 26, "r²SCAN": 25}, "Huang_Rhys_factor": {"HSE06": 39.0, "DD-r²SCAN": 40.0, "HISS": 41.0, "r²SCAN": 38.0}}, {"charge": 0, "net_spin_μB": 1, "structure_in_HSE06": "One N lies on a 4-fold site of O, with 4 Hf at 2.08 to 2.20 Å and 2 O at 2.62 to 2.68 Å. A 3-fold site of O is empty, 2.34 Å from the N.", "relaxation_energy_eV": {"HSE06": 1.15, "DD-r²SCAN": 1.2, "HISS": 1.24, "r²SCAN": 1.08}, "phonon_energy_meV": {"HSE06": 25, "DD-r²SCAN": 26, "HISS": 26, "r²SCAN": 25}, "Huang_Rhys_factor": {"HSE06": 38.0, "DD-r²SCAN": 38.0, "HISS": 39.0, "r²SCAN": 36.0}}], "electron_capture": {"reaction": "N_O–v_O(+1) + e⁻ → N_O–v_O(0)", "centre": "attractive", "energy_released_eV": {"HSE06": 1.66, "DD-r²SCAN": 2.1, "HISS": 1.9, "r²SCAN": 1.33}, "barrier_rests_on_an_extended_curve_in": "r²SCAN", "barrier_on_the_curves_eV": {"HSE06": 0.07, "r²SCAN": 0.02}, "Marcus's_barrier_eV": {"HSE06": 0.05, "DD-r²SCAN": 0.16, "HISS": 0.08, "r²SCAN": 0.01}, "emitted_light_eV": {"HSE06": 0.51, "DD-r²SCAN": 0.91, "HISS": 0.66, "r²SCAN": 0.25}, "its_width_at_0_K_eV": {"DD-r²SCAN": 0.5, "HISS": 0.5}, "absorbed_light_that_frees_the_carrier_eV": {"HSE06": 2.86, "DD-r²SCAN": 3.34, "HISS": 3.18, "r²SCAN": 2.47}, "doubts_on_the_cross_section": "An attractive centre often captures much faster through its hydrogen-like states.", "direct_multiphonon_cross_section_at_300_K_cm²": {"HSE06": 1.1e-15, "DD-r²SCAN": 3.6e-17, "HISS": 4.1e-16, "r²SCAN": 3.9e-15}, "its_range_among_the_hybrids_in_decades": 1.5, "in_HSE06": {"coupling_eV_per_u½Å": 0.0041, "coupling_taken_at": "N_O–v_O(0)", "Sommerfeld_factor_at_300_K": 10.0, "coefficient_at_300_K_cm³_per_s": 1e-08, "cross_section_cm²": {"150 K": 1.3e-15, "450 K": 1e-15}, "its_activation_energy_near_300_K_eV": 0.0}}, "hole_capture": {"reaction": "N_O–v_O(0) + h⁺ → N_O–v_O(+1)", "centre": "neutral", "energy_released_eV": {"HSE06": 4.06, "DD-r²SCAN": 4.48, "HISS": 4.68, "r²SCAN": 3.25}, "barrier_on_the_curves_eV": {"HISS": "over 2.5"}, "Marcus's_barrier_eV": {"HSE06": 1.77, "DD-r²SCAN": 2.19, "HISS": 2.33, "r²SCAN": 1.04}, "emitted_light_eV": {"HSE06": 2.86, "DD-r²SCAN": 3.24, "HISS": 3.4, "r²SCAN": 2.12}, "its_width_at_0_K_eV": {"HSE06": 0.51, "DD-r²SCAN": 0.51, "HISS": 0.52, "r²SCAN": 0.49}, "absorbed_light_that_frees_the_carrier_eV": {"HSE06": 5.21, "DD-r²SCAN": 5.67, "HISS": 5.91, "r²SCAN": 4.33}, "doubts_on_the_cross_section": "In HSE06 the capture releases over three times its relaxation energy, where one vibration gives far too little, and other routes usually take over.", "direct_multiphonon_cross_section_at_300_K_cm²": {"HSE06": "under 1e-24", "DD-r²SCAN": "under 1e-24", "HISS": "under 1e-24", "r²SCAN": 1.3e-24}, "in_HSE06": {"coupling_eV_per_u½Å": 0.018, "coupling_taken_at": "N_O–v_O(+1)", "Sommerfeld_factor_at_300_K": 1.0}}, "agreement_between_methods": {"the_level_lies": {"in the gap's upper half": "HSE06, DD-r²SCAN, HISS and r²SCAN"}, "the_lower_barrier_on_the_curves_is": {"the electron's": "HSE06, DD-r²SCAN, HISS and r²SCAN"}, "the_electron's_capture_is": {"inverted": "HSE06, DD-r²SCAN, HISS and r²SCAN"}, "the_hole's_capture_is": {"inverted": "HSE06, DD-r²SCAN, HISS and r²SCAN"}, "range_of_λ_among_the_hybrids_as_percent_of_its_mean": 7}, "atoms_in_HSE06": {"orbital_that_takes_the_carrier": "By Löwdin's projections at x = 0.5 and one k-point, which can make like atoms differ, it has 34% on Hf4 (mostly d), 20% on Hf1 (mostly d) and 19% on Hf2 (mostly d), and 2% on the half of the atoms that is furthest from the defect.", "bonds_and_near_distances_that_change_most_Å_from_+1_to_0": ["Hf2–Hf4 4.330 → 4.087", "Hf1–Hf2 3.725 → 3.524", "Hf1–Hf4 3.622 → 3.434", "Hf5–N1 2.292 → 2.182", "Hf2–O10 2.072 → 2.153", "O12–Hf4 2.118 → 2.197", "Hf6–O1 2.148 → 2.070", "O11–Hf4 2.019 → 2.094", "Hf1–O9 2.061 → 2.111"], "shortest_distances_between_a_vacancy's_neighbours_Å": ["Hf–Hf 3.62 → 3.43 (3.31 in the perfect crystal)", "Hf–Hf 3.72 → 3.52 (3.41 in the perfect crystal)", "Hf–Hf 4.33 → 4.09 (3.91 in the perfect crystal)"], "columns": "atom | place at x = 0, in Å from the defect's middle | move to x = 1, in Å | moments at x = 0 and 1, in μB | Bader charges likewise", "nearest_atoms": ["N1 | 0.98 0.22 0.40 | 0.16 0.03 0.05 | 0.00 0.04 | -1.83 -1.86", "Hf1 | -0.20 -0.93 1.64 | -0.02 0.04 -0.09 | 0.00 0.20 | 2.68 2.56", "Hf2 | 0.32 1.44 -1.19 | -0.06 -0.09 0.06 | 0.00 0.20 | 2.68 2.59", "Hf3 | 2.32 -1.25 -0.65 | 0.02 0.00 0.00 | 0.00 0.01 | 2.75 2.75", "Hf4 | -2.92 -1.40 -0.71 | 0.13 0.06 0.03 | 0.00 0.30 | 2.72 2.42", "Hf5 | 1.92 1.70 1.88 | 0.01 -0.01 0.00 | 0.00 0.01 | 2.75 2.73", "O1 | -1.94 -1.87 1.07 | -0.02 -0.06 0.08 | 0.00 0.03 | -1.38 -1.40", "O2 | -0.64 0.46 -2.79 | 0.03 0.07 -0.10 | 0.00 0.02 | -1.38 -1.38", "O3 | 0.88 2.86 0.27 | -0.04 -0.01 0.01 | 0.00 0.00 | -1.40 -1.40", "O4 | -1.55 2.25 -1.28 | -0.01 0.06 -0.04 | 0.00 0.02 | -1.38 -1.38", "O5 | 1.81 0.21 -2.17 | -0.02 -0.02 0.02 | 0.00 0.00 | -1.41 -1.41", "O6 | 0.80 -2.48 0.35 | 0.01 0.01 -0.02 | 0.00 0.01 | -1.41 -1.41", "O7 | -1.51 -2.67 -1.43 | 0.01 -0.05 0.01 | 0.00 0.01 | -1.37 -1.37", "O8 | -1.44 0.60 2.19 | 0.00 0.02 0.01 | 0.00 0.02 | -1.37 -1.38", "O9 | 0.45 -2.37 2.97 | -0.02 0.02 -0.03 | 0.00 0.01 | -1.40 -1.40", "O10 | 1.30 2.85 -2.34 | -0.03 -0.02 0.02 | 0.00 0.01 | -1.40 -1.40", "O11 | -4.32 -2.45 0.29 | 0.03 0.03 0.01 | 0.00 0.01 | -1.38 -1.40", "O12 | -3.89 -2.38 -2.31 | 0.03 0.03 0.00 | 0.00 0.01 | -1.40 -1.41", "Hf6 | -3.12 -3.45 1.93 | -0.01 0.00 0.00 | 0.00 0.01 | 2.78 2.77"]}, "curves_in_HSE06": {"columns": "x | Q in u½Å | the cell's energy in eV above its own minimum, of N_O–v_O(+1) | of N_O–v_O(0). Brackets mark a point that the curve leaves out, as one charge's electrons are changing their state there or before it, and a dash one that wasn't obtained.", "points": ["-1.67 | -5.77 | 2.602 | –", "-1.23 | -4.25 | 1.402 | –", "-0.81 | -2.79 | 0.601 | (2.219)", "-0.39 | -1.35 | 0.141 | 1.591", "0.00 | 0.00 | 0.000 | 0.867", "0.25 | 0.86 | 0.057 | 0.498", "0.50 | 1.73 | 0.229 | 0.225", "0.75 | 2.59 | 0.514 | 0.057", "1.00 | 3.46 | 0.912 | 0.000", "1.39 | 4.81 | 1.763 | 0.145", "1.80 | 6.21 | 2.920 | 0.606", "2.20 | 7.61 | 4.372 | 1.406", "2.62 | 9.07 | 6.169 | 2.605"]}, "host_crystal": {"primitive_cell_Å": ["5.1136 0.0000 -0.0068", "0.0000 5.1816 0.0000", "-0.8647 0.0000 5.2237"], "supercell_matrix": [[-1, 2, -1], [1, 2, 1], [2, -1, -1]], "nearest_image_Å": 12.4, "means_over_directions_in_r²SCAN": {"optical_permittivity": 4.55, "static_permittivity": 17.6, "mean_longitudinal_optical_phonon_meV": 83}, "masses_of_one_band_and_valley_in_HSE06": {"electron": {"density_of_states": 1.6, "harmonic_mean": 1.3}, "hole": {"density_of_states": 3.1, "harmonic_mean": 2.7}}}, "run_times": ["HSE06 relaxation and search for lower electronic states in our DFT code, 3 runs (143 atoms): 29 to 34 s each on one H100.", "HSE06 in our DFT code: both charges' relaxations, the points of both curves, and the searches for lower electronic states (143 atoms): 230 s on one H100.", "HSE06 relaxation of the perfect supercell, and band edges in the primitive cell, in our DFT code (144 atoms): 19 s on one H200.", "HSE06 electron–phonon couplings with the band edges in our DFT code (143 atoms): 150 s on one H100.", "DD-r²SCAN in our DFT code: both charges' relaxations, the points of both curves, and the searches for lower electronic states (143 atoms): 249 s on one H100.", "DD-r²SCAN relaxation of the perfect supercell, and band edges in the primitive cell, in our DFT code (144 atoms): 17 s on one H200.", "HISS in our DFT code: both charges' relaxations, the points of both curves, and the searches for lower electronic states (143 atoms): 288 s on one H100.", "HISS relaxation of the perfect supercell, and band edges in the primitive cell, in our DFT code (144 atoms): 49 s on one H200.", "r²SCAN in our DFT code: both charges' relaxations, the points of both curves, and the searches for lower electronic states (143 atoms): 1,062 s on 32 vCPUs (AMD EPYC 9755).", "r²SCAN relaxation of the perfect supercell, and band edges in the primitive cell, in our DFT code (144 atoms): 20 s on 32 vCPUs (AMD EPYC)."]}